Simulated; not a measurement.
{"formula": "Mg3Al2Si3O12", "space_group": "Ia-3d", "property": "the optical frequencies, with the atoms that move in each", "method": {"name": "lattice dynamics at Γ, starting from the crystal as relaxed in r²SCAN+D3", "program": "our DFT code", "run_in": "r²SCAN+D3", "as_run": ["Our DFT code calculated the vibrations at Γ by perturbation theory in r²SCAN+D3, for the relaxed crystal."], "in_general": "The harmonic frequencies at the zone centre of the primitive cell are calculated in the ground state's own method and magnetic order, for a metal or an insulator. They leave out the longitudinal shift, anharmonicity and the rest of the zone, so they can't show that a crystal is stable. Against 15 or more crystals' measurements, r²SCAN's and HSE06's highest frequency was typically 2 or 3% off, more if soft. Our DFT code gives the force constants, or VASP the forces on displaced atoms, from which our own scripts take them. The scripts impose the crystal's symmetry and the acoustic sum rule, and find the modes."}, "notes": ["Our DFT code calculated the vibrations at Γ by perturbation theory in r²SCAN+D3, for the relaxed crystal."], "structure": {"cell": {"a": 11.409}, "sites": [["Mg", "24c", 0.125, 0, 0.25], ["Al", "16a", 0, 0, 0], ["Si", "24d", 0.375, 0, 0.25], ["O", "96h", 0.0329, 0.5511, 0.3468]], "relaxed_in": "r²SCAN+D3", "starting_structure": "a measured one from the Crystallography Open Database"}, "values": {"lowest_optical_vibration_at_Γ_in_cm⁻¹": 132, "highest_vibration_at_Γ_without_the_longitudinal_shift_in_cm⁻¹": 1077}, "notes_on_the_results": {"notes": ["Optical vibrations at Γ in cm⁻¹, each with the element that has the largest share of its kinetic energy: 132 (×3, 79% Mg), 137 (×3, 62% Mg), 141 (74% O), 142 (×3, 53% O), 143 (×3, 93% Mg), 172 (×3, 91% Mg), 176 (×3, 60% Mg), 183 (×3, 77% O), 197 (×3, 80% Mg), 206 (×3, 55% O), 212 (×2, 58% O), 212 (×3, 40% Mg), 212 (×2, 42% Mg), 214 (×3, 63% O), 223 (×3, 58% O), 227 (×3, 45% O), 240 (55% Mg), 263 (×3, 45% O), 270 (×3, 83% O), 273 (×3, 83% Mg), 285 (×3, 84% O), 293 (×3, 39% O), 294 (×3, 64% O), 305 (×2, 72% Mg), 316 (×2, 99% O), 317 (67% O), 317 (84% Mg), 317 (55% O), 325 (×3, 64% O), 331 (×3, 87% Mg), 341 (×3, 54% O), 342 (×3, 43% Mg), 347 (×2, 60% O), 347 (×3, 71% O), 349 (×3, 67% O), 350 (×3, 81% O), 353 (×2, 67% O), 358 (×3, 71% O), 370 (100% O), 379 (×2, 76% O), 379 (53% O), 383 (×2, 81% O), 386 (×3, 87% O), 386 (×3, 60% O), 391 (×3, 79% O), 397 (87% O), 409 (×3, 66% O), 425 (×3, 42% Al), 435 (×2, 50% O), 449 (80% O), 459 (×3, 61% O), 460 (×3, 58% Al), 471 (68% O), 481 (×3, 87% O), 481 (×3, 91% O), 496 (×3, 89% O), 508 (×3, 76% O), 508 (×3, 77% O), 512 (×2, 56% O), 515 (×3, 73% O), 523 (71% Al), 526 (×2, 98% O), 539 (×3, 50% Al), 546 (×3, 43% O), 560 (×2, 77% O), 566 (100% O), 581 (×3, 86% O), 586 (63% O), 589 (×3, 45% O), 603 (×3, 91% O), 632 (×2, 74% O), 643 (×3, 67% O), 650 (×3, 80% O), 653 (×3, 63% O), 664 (×2, 60% O), 674 (×3, 60% O), 719 (66% O), 869 (×3, 63% O), 875 (×2, 100% O), 884 (×3, 58% O), 886 (×3, 60% O), 886 (×3, 79% O), 895 (×3, 94% O), 916 (×3, 63% O), 917 (×3, 59% O), 919 (98% O), 920 (×2, 91% O), 926 (×3, 65% O), 934 (100% O), 952 (×2, 57% O), 955 (×2, 54% O), 967 (×3, 70% O), 986 (×3, 68% O), 986 (×3, 60% O), 1042 (65% O), 1058 (58% O), 1077 (×3, 62% O). In a polar crystal these are the transverse frequencies.", "Each element's frequency in cm⁻¹, if one of its atoms moved in every primitive cell, all in step, with the other atoms held, as a root mean square over sites and directions: Mg 269, Al 470, Si 674 and O 588. The root mean square of all the frequencies at Γ, with the three acoustic ones as zero, is 556 cm⁻¹."]}, "run_times": {"this_calculation": ["Our DFT code, r²SCAN+D3 DFPT Γ-point phonons with their ground state (80 atoms, 3×3×3 k-mesh): 3.6 min on 16 vCPUs (AMD EPYC)."]}}